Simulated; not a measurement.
{"formula": "C10H16CoN2O4S4", "space_group": "P2_1/c", "property": "relaxed structure and formation energy", "method": {"name": "r²SCAN+rVV10", "program": "dft", "known_error": "On molecular and organic crystals with hydrogen in our tests, none with a Hubbard U, it put 14 formation energies 0.1 eV per atom below their measured enthalpies, and made volumes 5% too small, on average. Its competing phases and elements may have used any of our builds. Put on one zero, their energies agreed within 0.13 meV per atom in nine of ten, but about one magnetic run in fifty ended in another state."}, "notes": ["The hull is built from a list of measured and predicted phases of these elements, in the same method. Most of those were relaxed by a learned potential and then loosely by DFT, which in a few left the potential's cell as it was.", "In our tests the cohesive energies of 22 transition metals missed by 0.4 eV per atom on average, and a compound carries its elements' errors in proportion.", "The formation energy leaves out zero-point energy, which matters with so much hydrogen.", "The cohesive energy is relative to free atoms, and not to free molecules.", "An organic compound can lie far above the hull and still keep, since its bonds change only over high barriers.", "The groups are judged by their atoms' distances, and leave out bonds to metals.", "A label such as H1 counts that element's sites, in the structure's order.", "Our list of phases has no other structure of this formula, so none was compared.", "Without a U, the gap in r²SCAN+rVV10 of a compound with moments on an open d shell can be several times too narrow.", "r²SCAN+rVV10 can choose the wrong magnetic order, or give one to a crystal that really has none."], "caution": "Some of these results are doubtful; see the notes after them.", "values": {"formation_energy_eV_per_atom": -0.204, "energy_above_hull_meV_per_atom": 297, "cohesive_energy_eV_per_atom": 4.33, "band_gap_eV": 1.64, "gap_is_direct": true, "least_direct_gap_eV": 1.64, "density_g_per_cm3": 1.79, "volume_Å3_per_atom": 10.41, "magnetic_order": "ferromagnetic", "kind_of_order_is_decided_in_this_method": false, "net_moment_μB_per_formula_unit": 3.0, "covalent_groups_of_non_metals_per_formula_unit": {"C4H4NOS2": 2, "CH4O": 2}, "dimensions_of_bonding": 0, "is_polar": false, "nearest_neighbours_Å": {"H–O": 0.99, "H–C": 1.08, "N–O": 1.34, "C–C": 1.35, "N–C": 1.35, "C–S": 1.69, "Co–O": 2.05}, "neighbours": {"N": "1 O at 1.34 Å and 2 C at 1.35 and 1.39 Å", "H1, H2, H3, H4, H5, H7 and H8": "1 C at 1.08 to 1.10 Å", "H6": "1 O at 0.99 Å, facing 1 O at 1.68 Å (O–H···O 169°)", "Co": "4 O (2 at 2.05 and 2 at 2.12 Å) and 2 S at 2.41 Å [CoO₄S₂ octahedron, angles 85 to 95°]", "C1": "1 N at 1.35 Å and 2 S at 1.69 and 1.72 Å", "C2": "3 H (1 at 1.09 and 2 at 1.10 Å) and 1 O at 1.42 Å", "C3": "3 H at 1.09 Å and 1 C at 1.48 Å", "C4": "1 H at 1.08 Å, 1 C at 1.35 Å and 1 S at 1.72 Å (C–C–S 111°)", "C5": "2 C at 1.35 and 1.48 Å and 1 N at 1.39 Å", "O1": "1 H at 0.99 Å, 1 C at 1.42 Å and 1 Co at 2.12 Å (C–O–Co 127°)", "O2": "1 N at 1.34 Å and 1 Co at 2.05 Å (N–O–Co 114°)", "S1": "2 C at 1.72 Å (92° apart)", "S2": "1 C at 1.69 Å and 1 Co at 2.41 Å (C–S–Co 92°)"}, "lowest_mixture_of_other_formulas": [{"formula": "H2O", "space_group": "R-3", "share_of_atoms": 0.324, "formation_energy_eV_per_atom": -1.067, "structure_is_from": "the Materials Project"}, {"formula": "C", "share_of_atoms": 0.27}, {"formula": "(NH4)2S", "space_group": "Fm-3m", "share_of_atoms": 0.223, "formation_energy_eV_per_atom": -0.377, "structure_is_from": "OQMD"}, {"formula": "(NH4)2S5", "space_group": "P2_1/c", "share_of_atoms": 0.101, "formation_energy_eV_per_atom": -0.3, "structure_is_from": "the Materials Project"}, {"formula": "CoS2", "space_group": "Pa-3", "share_of_atoms": 0.081, "formation_energy_eV_per_atom": -0.504, "structure_is_from": "the Materials Project"}], "energy_above_that_mixture_meV_per_atom": 297}, "structure": {"cell": {"a": 4.975, "b": 18.703, "c": 8.364, "beta": 98.37}, "sites": [["N", "4e", 0.2636, 0.1097, 0.2057], ["H", "4e", 0.0552, 0.1091, 0.7229], ["H", "4e", 0.1848, 0.0449, 0.597], ["H", "4e", 0.1953, 0.5785, 0.1714], ["H", "4e", 0.1876, 0.644, 0.0173], ["H", "4e", 0.4053, 0.111, 0.6995], ["H", "4e", 0.4406, 0.0008, 0.8382], ["H", "4e", 0.3909, 0.5663, 0.0139], ["H", "4e", 0.5241, 0.242, 0.8816], ["Co", "2a", 0, 0, 0], ["C", "4e", 0.0687, 0.1504, 0.1211], ["C", "4e", 0.2306, 0.0763, 0.7081], ["C", "4e", 0.3169, 0.6063, 0.0921], ["C", "4e", 0.4066, 0.217, 0.3122], ["C", "4e", 0.4568, 0.1458, 0.3125], ["O", "4e", 0.2818, 0.0318, 0.8467], ["O", "4e", 0.2658, 0.0383, 0.1915], ["S", "4e", 0.1202, 0.2382, 0.1788], ["S", "4e", 0.1914, 0.6185, 0.5124]], "relaxed_in": "r²SCAN+rVV10", "before_relaxation": {"source": "a measured one from the Crystallography Open Database", "space_group": "P2_1/c", "cell": {"a": 5.041, "b": 18.878, "c": 8.681, "beta": 99.35}, "sites": [["N", "4e", 0.2553, 0.1146, 0.1892], ["H", "4e", 0.0743, 0.1018, 0.7164], ["H", "4e", 0.1616, 0.0379, 0.6142], ["H", "4e", 0.2107, 0.5962, 0.1697], ["H", "4e", 0.2439, 0.6464, 0.0255], ["H", "4e", 0.3818, 0.0933, 0.6945], ["H", "4e", 0.385, 0.0017, 0.837], ["H", "4e", 0.4111, 0.5742, 0.0526], ["H", "4e", 0.4829, 0.2442, 0.8578], ["Co", "2a", 0, 0, 0], ["C", "4e", 0.0599, 0.1531, 0.1057], ["C", "4e", 0.2171, 0.0677, 0.7062], ["C", "4e", 0.3375, 0.614, 0.1044], ["C", "4e", 0.3815, 0.2214, 0.2935], ["C", "4e", 0.4403, 0.1523, 0.2964], ["O", "4e", 0.2661, 0.0244, 0.8418], ["O", "4e", 0.2694, 0.0434, 0.1764], ["S", "4e", 0.0994, 0.2405, 0.1591], ["S", "4e", 0.1935, 0.6198, 0.5275]]}}, "measured": ["Measured at 180 K: a = 5.041 Å, b = 18.878 Å, c = 8.681 Å and β = 99.35° (Bond and Jones, Acta Crystallographica E, 2001; COD 2200251). The relaxed volume is 5.5% smaller. In the measured cell, the relaxed fractional coordinates put every atom but H within 0.21 Å of its measured place, and every H within 0.37 Å. A measured place of H is often rough, above all where it was found with X-rays, which hardly see H and put it too near the atom that it is bonded to."], "notes_on_the_results": {"notes": ["DFT reaches this structure both by itself and after a learned potential has taken the relaxation's first steps. No distortion of lower symmetry was looked for, except any that an order of spins or orbitals brings, so the crystal may be unstable against one.", "Another state ties with parallel spins, which are shown by convention.", "The lowest orders that were compared lie within 1 meV per magnetic atom of each other, so in this method the crystal would order only below about 10 K, if at all, unless other pairs of spins couple more strongly.", "Its volume ends 6% smaller than in the measured structure from which it began. The calculation leaves out thermal and zero-point expansion.", "The strongest bonds, judged by their lengths, form separate CoC₁₀O₄N₂H₁₆S₄ groups, and the shortest contact between those is H–O at 1.68 Å. Between atoms other than H it is O–O at 2.66 Å.", "The formation energy is relative to N₂ molecules, H₂ molecules, ferromagnetic fcc Co (lower in r²SCAN+rVV10 than its usual form), graphite, O₂ molecules and orthorhombic S₈.", "The magnetic order is undecided, since the lowest states are too close to rank with confidence.", "The gap depends on the order: in r²SCAN+rVV10 and on the same k-points, another state, with opposed spins and no net moment, has a gap that is 0.06 eV wider.", "The band gap is direct, at the zone-boundary point k = (0.5, 0, 0). Both edges of the gap belong to the minority spin. The valence bands are as high at a point near k = (0.33, 0, 0), to within 0.01 eV. Here k is in the reciprocal axes of the conventional cell."]}, "run_times": {"relaxation_and_ground_state": ["The learned potential PET-OMat, first guess at the structure, which DFT may not use (74 atoms): 34 s on 4 vCPUs (AMD EPYC).", "r²SCAN+rVV10 single point, 16 runs: from 9 s (74 atoms, 12 k-points, spin-polarised, light settings) to 50 s (148 atoms, 10 k-points, spin-polarised, light settings) on 16 vCPUs, summing to 6.6 min.", "r²SCAN+rVV10 relaxation, 6 runs (spin-polarised): from 23 s (74 atoms, 12 k-points, 2 steps) to 1.9 min (74 atoms, 48 k-points, 2 steps) on 16 vCPUs, summing to 7.7 min.", "r²SCAN+rVV10 single point with band energies, 2 runs (74 atoms, 48 k-points, spin-polarised): 2.0 min (bands at 40 k-points) and 3.5 min (bands at 45 k-points) on 16 vCPUs (Intel Xeon).", "Together these used 5.3 vCPU-hours."]}}